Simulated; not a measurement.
{"formula": "VPdPt2", "space_group": "P4/mmm", "property": "orbital make-up of the electronic states", "method": {"name": "r²SCAN, with Löwdin's projections of the states", "program": "our DFT code", "known_error": "In our tests on 61 crystals, our DFT code and VASP agreed within 0.05 eV on a centre and 1 point on a share nine times in ten, but another choice of orbitals often changes a share by 10 to 60% of itself, and typically moves a centre by 0.1 eV, or by 0.3 for an early metal's d and 0.7 for a metal's p."}, "notes": ["Our DFT code projects the states on free atoms' orbitals, made orthogonal by Löwdin's method, and our own script averages over energy, so counts and shares are approximate.", "A shell's centre is the mean energy of the middle 80% of its filled states, over all its element's atoms, and its marks are the means around their 10% and 90% points. Its count includes its share of the bonds, so a formally empty shell has one too.", "Energies are from the Fermi level, and states are counted down to −12 eV, or −17 for V 3d. A shell may have gaps between its marks, so its centre is a mean and needn't be a level. Weight in a distant band can pull a mark far out, and the centre too.", "Densities of states are of both spins, and are converged to about 5%, except beside narrow peaks and in dips. Those at the Fermi level are averaged over about 0.1 eV, so beside a steep edge they take in its tail.", "The rest of the states lies in shells that aren't named, such as most elements' outer s, or in no orbital, as between the atoms. Most metals' empty p shells aren't projected on, so their neighbours' counts and shares take in part of that weight.", "These states are calculated without spin–orbit coupling, which would split Pt 5d.", "The remaining notes are on the crystal's structure and ground state.", "r²SCAN can give a metal moments that are too large, or that the real one lacks, and can choose the wrong order."], "values": {"filled_shells": {"V 3d": {"electrons_per_atom": 3.7, "centre_eV": -2.07, "lower_mark_eV": -5.3, "upper_mark_eV": -0.2}, "Pd 4d": {"electrons_per_atom": 9.2, "centre_eV": -3.42, "lower_mark_eV": -5.7, "upper_mark_eV": -1.2}, "Pt 5d": {"electrons_per_atom": 9.0, "centre_eV": -3.68, "lower_mark_eV": -5.8, "upper_mark_eV": -1.2}}, "states_at_the_fermi_level_per_eV_per_atom": 0.98, "mean_states_per_eV_per_atom_in_ranges_from_the_fermi_level": {"−1.5 to 0 eV": 0.94, "−0.3 to 0 eV": 1.01, "0 to 0.3 eV": 0.77, "0 to 1.5 eV": 0.82}, "shares_at_the_fermi_level_percent": {"V 3d": 45, "Pt 5d": 34, "Pd 4d": 16, "the rest": 5}, "states_at_the_fermi_level_per_eV_per_atom_of_its_element": {"V 3d": 1.78, "Pd 4d": 0.64, "Pt 5d": 0.66}}, "structure": {"cell": {"a": 3.895, "c": 3.877}, "sites": [["V", "1a", 0, 0, 0], ["Pd", "1c", 0.5, 0.5, 0], ["Pt", "2e", 0, 0.5, 0.5]], "relaxed_in": "r²SCAN", "starting_structure": "a calculated one from the Alexandria database"}, "ground_state": {"method": "r²SCAN", "program": "our DFT code", "energy_above_hull_meV_per_atom": 15, "magnetic_order": "ferromagnetic"}, "notes_on_the_results": {"notes": ["Within 1.5 eV of the Fermi level the density of states, per eV and atom and averaged over about 0.1 eV, is highest (1.29) at +1.40 eV. Within 1.5 eV of the Fermi level it is lowest (0.56) at +0.55 eV."]}, "run_times": {"this_property": ["Our DFT code, r²SCAN single point with density of states (4 atoms, 9×9×9 k-mesh, 17×17×17 k-mesh for the density of states, spin-polarised): 55 s on 4 vCPUs (AMD EPYC)."]}}